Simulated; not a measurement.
{"formula": "Rb2ZrCl6", "space_group": "Fm-3m", "property": "relaxed structure and formation energy", "method": {"name": "r²SCAN+rVV10", "program": "dft", "known_error": "On compounds with a large volume per atom in our tests, it missed measured formation enthalpies by 0.06 eV per atom and volumes by 1.7% on average. Its competing phases and elements may have used one too. Put on one zero, their energies agreed within 0.13 meV per atom in nine of ten, but about one magnetic run in fifty ended in another state."}, "notes": ["A learned potential took the relaxation's first steps, and DFT finished it. No distortion of lower symmetry was looked for, except any that an order of spins or orbitals brings, so the crystal may be unstable against one.", "The hull is built from a list of measured and predicted phases of these elements, in the same method. Most of those were relaxed by a learned potential and then loosely by DFT, which in a few left the potential's cell as it was.", "In our tests the cohesive energies of 22 transition metals missed by 0.4 eV per atom on average, and a compound carries its elements' errors in proportion.", "The formation energy is relative to bcc Rb, ω-Zr (lower in r²SCAN+rVV10 than its usual form) and Cl₂ molecules.", "Our list of phases has no other structure of this formula, so none was compared.", "The gap of a halide in r²SCAN+rVV10 is typically 25 to 35% too narrow, by our tests."], "structure": {"cell": {"a": 10.053}, "sites": [["Rb", "8c", 0.25, 0.25, 0.25], ["Zr", "4a", 0, 0, 0], ["Cl", "24e", 0.2454, 0, 0]], "relaxed_in": "r²SCAN+rVV10", "before_relaxation": {"source": "a measured one from the Crystallography Open Database", "space_group": "Fm-3m", "cell": {"a": 10.178}, "sites": [["Rb", "8c", 0.25, 0.25, 0.25], ["Zr", "4a", 0, 0, 0], ["Cl", "24e", 0.24, 0, 0]]}}, "values": {"formation_energy_eV_per_atom": -2.348, "energy_above_hull_meV_per_atom": 0, "cohesive_energy_eV_per_atom": 4.07, "band_gap_eV": 3.94, "gap_is_direct": true, "least_direct_gap_eV": 3.94, "density_g_per_cm3": 3.1, "volume_Å3_per_atom": 28.22, "magnetic_order": "none", "dimensions_of_bonding": 3, "is_polar": false, "nearest_neighbours_Å": {"Zr–Cl": 2.47, "Rb–Cl": 3.55}, "neighbours": {"Rb": "12 Cl at 3.55 Å [RbCl₁₂ cuboctahedron]", "Zr": "6 Cl at 2.47 Å [ZrCl₆ octahedron]", "Cl": "1 Zr at 2.47 Å and 4 Rb at 3.55 Å"}, "lowest_mixture_of_other_formulas": [{"formula": "ZrCl4", "space_group": "P2/c", "share_of_atoms": 0.556, "formation_energy_eV_per_atom": -2.161, "structure_is_from": "the Materials Project"}, {"formula": "RbCl", "space_group": "Pm-3m", "share_of_atoms": 0.444, "formation_energy_eV_per_atom": -2.282, "structure_is_from": "the Materials Project"}], "energy_above_that_mixture_meV_per_atom": -133}, "measured": ["Measured at an unlisted temperature: a = 10.178 Å (Zeitschrift für Kristallographie 90, 341, 1935; COD 1010195). Cells that old were often given in kX units, and so may be 0.2% too short. The relaxed volume is 3.6% smaller. In the measured cell, the relaxed fractional coordinates put every atom within 0.06 Å of its measured place.", "Measured: density 2.94 g/cm³ (298 K).", "Measured: volume 29.29 Å³/atom (diffraction)."], "notes_on_the_results": {"notes": ["The RbCl in the mixture lies 5 meV per atom below its usual form, which is in space group Fm-3m (COD 9009736).", "The relaxed crystal is itself among the listed phases, one from the Materials Project, and the Materials Project or the COD lists a sample in its space group.", "No moments survive from a start with parallel spins.", "The band gap is direct, at Γ."]}, "run_times": {"relaxation_and_ground_state": ["r²SCAN+rVV10 single point, 2 runs (9 atoms): 7 s (6×6×6 k-mesh) and 9 s (4×4×4 k-mesh, spin-polarised) on 4 vCPUs (AMD EPYC).", "r²SCAN+rVV10 relaxation (9 atoms, 4×4×4 k-mesh, 5 steps): 10 s on 4 vCPUs (AMD EPYC).", "r²SCAN+rVV10 single point with band energies, 2 runs (9 atoms, 4×4×4 k-mesh): 5 s (bands at 2 k-points) and 6 s (bands at 20 k-points) on 4 vCPUs (AMD EPYC).", "Together these used 2.5 vCPU-minutes."]}}